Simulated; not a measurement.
{"formula": "La2Cl3", "space_group": "C2/m", "property": "refractive index and optical absorption", "method": {"name": "r²SCAN+rVV10 by independent particles, moved to HSE06's gap, without excitons, local fields, phonons or spin–orbit coupling", "program": "dft", "known_error": "In our tests on 54 crystals with direct gaps over 1.2 eV, it missed the refractive index measured below the gap by 3% on average, while Abbe numbers were about a quarter too high, and absorption near the edge was often only half the measured."}, "notes": ["Coordinates of k are in the reciprocal axes of the conventional cell."], "caution": "Some of these results are doubtful; see the notes after them.", "values": {"refractive_index_at_long_wavelengths": 2.89, "electronic_permittivity": 8.38, "refractive_index_at_589_nm": 2.31, "refractive_index_at_589_nm_by_polarisation": {"along b": 2.32, "at 27° from c": 2.09, "at 53° from a": 2.57}, "birefringence_at_long_wavelengths": 0.199, "birefringence_at_589_nm": 0.482, "abbe_number": null, "onset_of_direct_absorption_at_1_per_μm_eV": 0.93, "onset_above_band_gap_eV": 0.14, "onset_of_direct_absorption_at_10_per_μm_eV": 1.34, "direct_absorption_at_589_nm_per_μm": 31, "efficiency_of_an_ideal_solar_cell_0.5_μm_thick_by_direct_absorption_percent": 24.3}, "structure": {"cell": {"a": 15.604, "b": 4.15, "c": 10.523, "beta": 115.93}, "sites": [["La", "4i", 0.0936, 0, 0.4433], ["La", "4i", 0.3599, 0, 0.1983], ["Cl", "4i", 0.1557, 0, 0.013], ["Cl", "4i", 0.2701, 0, 0.3828], ["Cl", "4i", 0.4483, 0, 0.7688]], "relaxed_in": "r²SCAN+rVV10", "starting_structure": "a calculated one, made by putting other elements into a structure from the Materials Project or the Crystallography Open Database and relaxing it with the learned potential PET-OMat"}, "ground_state": {"method": "r²SCAN+rVV10", "program": "dft", "energy_above_hull_meV_per_atom": 47, "magnetic_order": "none"}, "notes_on_the_results": {"notes": ["Every transition is moved up by 0.49 eV, which makes the least direct gap 0.93 eV, as in HSE06. The band gap in HSE06 is 0.80 eV, and without phonons nothing is absorbed between the two.", "The transition across r²SCAN+rVV10's least direct gap, at a point near k = (1, 0.43, 0), is weak: its Kane energy 2|p|²/m is 0.03 eV, as a mean over polarisations. No transition at that point up to 3.0 eV higher has a mean Kane energy of 1 eV.", "Some polarisation reaches 1 per μm at 0.93 eV, and at 1.06 eV all of them do, a spread of 0.13 eV. The first polarisation lies along b and the last nearly perpendicular to the ab plane, 90° apart.", "Up to 8 eV, the mean ε₂, smoothed by 0.1 eV, has peaks of 9.5 at 1.8 eV, 3.5 at 3.7 eV and 3.8 at 7.1 eV.", "Light of 589 nm lies above the direct gap, so the index there is the real part of a complex one, which we haven't tested and which can change fast with the wavelength. The mean index doesn't rise from 656 nm to 486, where it is 2.41 and 1.28, so it has no Abbe number.", "Sunlight (AM1.5G) offers 54.8 mA/cm² above the band gap of 0.80 eV, of which a film 500 nm thick on a mirror, with no reflection at its front, absorbs 51.5 by direct transitions. With only the radiative loss of a perfect absorber with that gap, a film's efficiency would be 24.3%. That is as uncertain as the absorption near the edge.", "The shift exceeds the gap that it corrects, so the strength of the absorption near the edge is uncertain. r²SCAN+rVV10 misplaces the f levels of La, so the transitions from or to them are unreliable.", "The onsets share the error of HSE06's gap. In our tests on 27 semiconductors to which it gave under 1 eV, HSE06 missed the measured gap by 0.2 eV on average.", "The remaining notes are on the crystal's structure and ground state.", "In r²SCAN+rVV10, a gap as narrow as this crystal's is often half the real one, or less."]}, "run_times": {"this_property": ["HSE06 single point with band energies (10 atoms, 54 k-points, bands at 8 k-points): 38 s on 16 vCPUs (Intel Xeon).", "r²SCAN+rVV10 single point with independent-particle optics (10 atoms, 108 k-points, 145 bands, k·p interpolation between the k-points): 1.9 min on 4 vCPUs (Intel Xeon).", "r²SCAN+rVV10 single point with independent-particle optics (10 atoms, 108 k-points, 1 k-point for the optics, 62 empty bands): 49 s on 4 vCPUs (Intel Xeon).", "Together these used 21 vCPU-minutes."]}}